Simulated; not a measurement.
{"material": "amorphous Si₀.₉Al₀.₁O₁.₆₇N₀.₁₉ on InP", "family": "amorphous insulators on silicon, germanium and other cubic channels", "design": {"channel": "InP", "host": "Si", "guest": "Al", "share": 0.1, "nitrogen": 0.1}, "what": "one periodic stack of amorphous Si₀.₉Al₀.₁O₁.₆₇N₀.₁₉ and InP(001), with two interfaces", "formula": "Al6In48N12O107P40Si52", "method": "A stack is periodic, with two abrupt interfaces on InP(001), and has no native oxide, interlayer, hydrogen or fixed charge. Both of the channel's faces end in In. The insulator has just enough extra anions to take the electrons of the faces' cut bonds. The insulator was melted and quenched between the faces by the learned potential PET-MAD, with every mass set to 25 u, under restraints that keep the channel whole, its back bonds free of anions, the anions apart and the film unpolarised. Then r²SCAN relaxed it for up to about eight steps at one k-point, with the channel's inner planes held, and lined up the two sides by the potentials at their atoms. The insulator's edges are medians over 6 cells of the glass alone, which PET-MAD quenched and r²SCAN relaxed. They are from PBE0 with 1/ε∞ of exact exchange, in one snapshot of PET-MAD's zero-point and 300 K vibrations. The channel's edges are HSE06's at r²SCAN's lattice, with the valence edge raised as spin–orbit coupling raises r²SCAN's. The code is our DFT code, but for the channel's lattice and spin–orbit shift and the glass's ε∞, which are VASP's.", "check_against_measurements": {"summary": "This method failed its check, against internal photoemission from one group on 12 channels and photoemission from seven groups on silicon. Between channels, a change in the insulator's conduction edge over the channel's valence edge was 0.68 eV off (root mean square), where 0.5 was allowed and predicting no change gives 0.70. A change of insulator was 0.69 eV off for electrons, against 0.64, and 0.87 for holes, against 0.92. Without silica, both were about twice as far off as predicting no change. Against internal photoemission, the conduction edges of insulators other than silica lay 0.5 eV too low on silicon, on average, and 0.5 eV too high on germanium. Barriers for holes were 0.7 eV too high on average, and Al₂O₃'s and HfO₂'s on silicon 0.9 to 2.3 eV too high. Nine of the alloy channels weren't compared, SiGe among them. The channel's gap, which the barrier for electrons subtracts, is unchecked, as are the density, the permittivity and the bonds.", "properties": {}}, "caveats": ["The potential feels no long-range field, and it sets where the ions near the interface end up, and so the interface's dipole. Melting eight pairs again in r²SCAN moved their mean barriers by up to 0.7 eV, and the standard errors leave that out.", "A stack has a gap if r²SCAN gives it over 0.3 eV at its one k-point. The others are averaged in, and the mean is unsound if they are the majority.", "By our own rule, a cell is partly crystallised if its cations' strongest Bragg peak is over half a perfect crystal's. Glassy ones have 0.15 to 0.4 of it, and some lie between.", "The hybrid's gaps of these glasses can miss those of real films by about 2 eV either way. Silica's is 9.9 eV against a measured 8.9 (Afanas'ev and Stesmans, 2000)."], "this_stack": {"electron_barrier_ev": 3.15, "hole_barrier_ev": 3.62, "r2scan_gap_at_one_k_point_ev": 1.608}, "mean_of_all_stacks": {"electron_barrier_ev": 4.374, "hole_barrier_ev": 2.39, "percent_with_a_gap": 50.0}, "partly_crystallised": false, "strongest_bragg_peak_of_the_cations": 0.178, "mean_atom_of_the_channel_faces": {"bonds_to_insulator_anions": 2.75, "bonds_to_insulator_cations": 0.438, "bonds_along_the_face": 0.0, "share_with_under_four_bonds": 0.062}, "largest_force_left_ev_angstrom": 0.102, "quench_ps": 13.8, "structure_from_learned_potential": {"lattice_angstrom": [[11.81, 0.0, 0.0], [0.0, 11.81, 0.0], [0.0, 0.0, 34.733]], "sites_fractional": [["In", 0.9943, 0.0018, 0.4266], ["In", 0.2753, 0.2514, 0.4091], ["In", 0.9985, 0.5095, 0.4266], ["In", 0.2642, 0.6786, 0.4344], ["In", 0.4976, 0.995, 0.4422], ["In", 0.7211, 0.2301, 0.4181], ["In", 0.4909, 0.5008, 0.4205], ["In", 0.712, 0.7511, 0.4227], ["P", 0.1259, 0.388, 0.3787], ["P", 0.3937, 0.1021, 0.3826], ["P", 0.1298, 0.8611, 0.3908], ["P", 0.3769, 0.626, 0.376], ["P", 0.6248, 0.3792, 0.3802], ["P", 0.8703, 0.1199, 0.3802], ["P", 0.6126, 0.889, 0.381], ["P", 0.8661, 0.6317, 0.3848], ["In", 0.0002, 0.2507, 0.3408], ["In", 0.2436, 0.9904, 0.3432], ["In", 0.0025, 0.7543, 0.3427], ["In", 0.2493, 0.5021, 0.3363], ["In", 0.5, 0.2463, 0.3395], ["In", 0.7483, 0.997, 0.3385], ["In", 0.5042, 0.7575, 0.3381], ["In", 0.755, 0.5022, 0.3394], ["P", 0.125, 0.125, 0.2975], ["P", 0.375, 0.375, 0.2975], ["P", 0.125, 0.625, 0.2975], ["P", 0.375, 0.875, 0.2975], ["P", 0.625, 0.125, 0.2975], ["P", 0.875, 0.375, 0.2975], ["P", 0.625, 0.625, 0.2975], ["P", 0.875, 0.875, 0.2975], ["In", 0.0, 0.0, 0.255], ["In", 0.25, 0.25, 0.255], ["In", 0.0, 0.5, 0.255], ["In", 0.25, 0.75, 0.255], ["In", 0.5, 0.0, 0.255], ["In", 0.75, 0.25, 0.255], ["In", 0.5, 0.5, 0.255], ["In", 0.75, 0.75, 0.255], ["P", 0.125, 0.375, 0.2125], ["P", 0.375, 0.125, 0.2125], ["P", 0.125, 0.875, 0.2125], ["P", 0.375, 0.625, 0.2125], ["P", 0.625, 0.375, 0.2125], ["P", 0.875, 0.125, 0.2125], ["P", 0.625, 0.875, 0.2125], ["P", 0.875, 0.625, 0.2125], ["In", 0.0, 0.25, 0.17], ["In", 0.25, 0.0, 0.17], ["In", 0.0, 0.75, 0.17], ["In", 0.25, 0.5, 0.17], ["In", 0.5, 0.25, 0.17], ["In", 0.75, 0.0, 0.17], ["In", 0.5, 0.75, 0.17], ["In", 0.75, 0.5, 0.17], ["P", 0.125, 0.125, 0.1275], ["P", 0.375, 0.375, 0.1275], ["P", 0.125, 0.625, 0.1275], ["P", 0.375, 0.875, 0.1275], ["P", 0.625, 0.125, 0.1275], ["P", 0.875, 0.375, 0.1275], ["P", 0.625, 0.625, 0.1275], ["P", 0.875, 0.875, 0.1275], ["In", 0.0069, 0.9977, 0.0867], ["In", 0.2393, 0.2608, 0.0829], ["In", 0.9917, 0.5095, 0.0832], ["In", 0.2452, 0.7553, 0.0863], ["In", 0.4977, 0.0026, 0.0855], ["In", 0.7458, 0.2568, 0.0869], ["In", 0.4896, 0.512, 0.0877], ["In", 0.748, 0.7476, 0.0831], ["P", 0.1211, 0.3993, 0.0384], ["P", 0.374, 0.1344, 0.0436], ["P", 0.131, 0.883, 0.0414], ["P", 0.3827, 0.6465, 0.0462], ["P", 0.6237, 0.3931, 0.0492], ["P", 0.8887, 0.1388, 0.0503], ["P", 0.6095, 0.8642, 0.0434], ["P", 0.8646, 0.6215, 0.0346], ["In", 0.9854, 0.27, 0.001], ["In", 0.2992, 0.972, 0.0039], ["In", 0.9948, 0.7656, 0.0013], ["In", 0.2588, 0.5386, 0.0006], ["In", 0.4944, 0.2774, 0.0074], ["In", 0.7463, 0.0056, 0.0226], ["In", 0.4882, 0.7435, 0.9868], ["In", 0.7183, 0.4867, 0.9914], ["O", 0.0074, 0.8471, 0.6007], ["Si", 0.6586, 0.5749, 0.8508], ["Si", 0.3223, 0.4624, 0.8689], ["Al", 0.0167, 0.9179, 0.8303], ["O", 0.5416, 0.7113, 0.5239], ["O", 0.7795, 0.5272, 0.9312], ["O", 0.6345, 0.8865, 0.8071], ["Si", 0.471, 0.8072, 0.6675], ["O", 0.5761, 0.0109, 0.747], ["O", 0.0301, 0.6066, 0.7674], ["Si", 0.0232, 0.2317, 0.5384], ["Si", 0.583, 0.5948, 0.5445], ["N", 0.9476, 0.2712, 0.6234], ["Si", 0.1007, 0.2391, 0.4615], ["N", 0.1244, 0.2857, 0.5657], ["O", 0.2124, 0.7114, 0.5921], ["O", 0.4725, 0.5342, 0.5628], ["O", 0.9765, 0.8104, 0.8616], ["O", 0.6716, 0.6302, 0.5784], ["O", 0.8078, 0.8533, 0.6336], ["Al", 0.3394, 0.9335, 0.9238], ["Al", 0.3554, 0.6398, 0.6547], ["O", 0.0269, 0.3759, 0.7793], ["O", 0.0483, 0.6722, 0.6596], ["O", 0.028, 0.06, 0.6262], ["O", 0.8307, 0.986, 0.4745], ["O", 0.144, 0.7524, 0.7246], ["O", 0.4592, 0.9321, 0.6881], ["Si", 0.0131, 0.247, 0.7952], ["O", 0.9538, 0.1298, 0.5591], ["Si", 0.9842, 0.5932, 0.6285], ["O", 0.9329, 0.4854, 0.6508], ["Si", 0.5256, 0.7394, 0.4791], ["Si", 0.4386, 0.2454, 0.6872], ["O", 0.9648, 0.449, 0.8982], ["Si", 0.1455, 0.7276, 0.9295], ["O", 0.871, 0.9424, 0.9112], ["Si", 0.5104, 0.3502, 0.8345], ["Si", 0.0797, 0.5071, 0.8798], ["Si", 0.8557, 0.3863, 0.6275], ["O", 0.6567, 0.1604, 0.0008], ["Si", 0.4851, 0.6493, 0.7391], ["O", 0.5457, 0.5242, 0.7415], ["O", 0.1101, 0.2245, 0.9632], ["Si", 0.6058, 0.0138, 0.7921], ["O", 0.791, 0.5373, 0.8569], ["Si", 0.8981, 0.8443, 0.7514], ["O", 0.9809, 0.8275, 0.4842], ["O", 0.2129, 0.9303, 0.6067], ["O", 0.7941, 0.7836, 0.7712], ["O", 0.1956, 0.8251, 0.4892], ["O", 0.9033, 0.0089, 0.8251], ["O", 0.3232, 0.5026, 0.6525], ["O", 0.8459, 0.4684, 0.4686], ["O", 0.8026, 0.0825, 0.6074], ["N", 0.2189, 0.3129, 0.464], ["O", 0.5816, 0.4637, 0.8461], ["O", 0.6197, 0.6368, 0.8907], ["Si", 0.926, 0.1338, 0.6048], ["O", 0.404, 0.4528, 0.9057], ["Si", 0.5618, 0.0152, 0.7009], ["N", 0.8278, 0.1831, 0.7104], ["Si", 0.7439, 0.0954, 0.4852], ["O", 0.2015, 0.7208, 0.7992], ["O", 0.1173, 0.2167, 0.8224], ["O", 0.1572, 0.6727, 0.973], ["O", 0.7184, 0.0945, 0.7953], ["O", 0.8109, 0.3226, 0.9775], ["N", 0.3785, 0.7776, 0.6306], ["O", 0.3855, 0.7573, 0.4766], ["O", 0.0996, 0.645, 0.4571], ["Si", 0.797, 0.5713, 0.5752], ["Si", 0.3317, 0.3936, 0.4727], ["O", 0.0644, 0.169, 0.4992], ["Si", 0.1806, 0.1198, 0.8486], ["N", 0.4109, 0.8882, 0.968], ["O", 0.5814, 0.7421, 0.7511], ["O", 0.1404, 0.995, 0.8352], ["O", 0.573, 0.428, 0.9589], ["O", 0.0403, 0.0214, 0.9501], ["Si", 0.5512, 0.3899, 0.747], ["Si", 0.0547, 0.7759, 0.6892], ["Si", 0.3231, 0.8631, 0.5024], ["O", 0.1585, 0.369, 0.6394], ["O", 0.1084, 0.1438, 0.4279], ["Si", 0.828, 0.4565, 0.8927], ["O", 0.3311, 0.5284, 0.4606], ["O", 0.6553, 0.6631, 0.8158], ["O", 0.6523, 0.2081, 0.9305], ["O", 0.0693, 0.5517, 0.5947], ["O", 0.1167, 0.6242, 0.8999], ["Si", 0.4448, 0.469, 0.9502], ["Si", 0.8184, 0.1132, 0.8272], ["O", 0.6506, 0.525, 0.5119], ["O", 0.1372, 0.1413, 0.8923], ["N", 0.819, 0.8697, 0.5541], ["O", 0.78, 0.7252, 0.4776], ["O", 0.4513, 0.3324, 0.7221], ["Si", 0.0834, 0.7436, 0.491], ["O", 0.1928, 0.4283, 0.881], ["O", 0.8595, 0.6027, 0.5358], ["Si", 0.2974, 0.3771, 0.6349], ["Si", 0.738, 0.2077, 0.9667], ["Si", 0.6724, 0.2311, 0.8853], ["Si", 0.0856, 0.9363, 0.624], ["O", 0.4044, 0.5969, 0.9611], ["O", 0.6725, 0.3463, 0.7301], ["O", 0.0124, 0.8319, 0.7816], ["O", 0.4256, 0.0139, 0.8904], ["N", 0.5399, 0.2328, 0.863], ["O", 0.5423, 0.3358, 0.7893], ["O", 0.3696, 0.9768, 0.4839], ["Al", 0.7792, 0.5808, 0.4953], ["O", 0.5858, 0.8563, 0.4674], ["O", 0.9334, 0.3315, 0.525], ["O", 0.8748, 0.9148, 0.9874], ["O", 0.0825, 0.6789, 0.5318], ["Si", 0.1367, 0.1143, 0.938], ["O", 0.8896, 0.2286, 0.8152], ["Si", 0.71, 0.6516, 0.9255], ["Si", 0.0782, 0.4979, 0.7917], ["O", 0.7006, 0.0763, 0.5281], ["O", 0.3221, 0.5865, 0.8469], ["O", 0.0904, 0.8919, 0.6691], ["Si", 0.29, 0.6124, 0.8023], ["Si", 0.154, 0.6177, 0.565], ["O", 0.2155, 0.5041, 0.7865], ["O", 0.0127, 0.1562, 0.7586], ["O", 0.3793, 0.3829, 0.5163], ["Si", 0.9161, 0.8154, 0.9025], ["N", 0.7951, 0.2284, 0.4734], ["O", 0.9338, 0.7844, 0.7121], ["Si", 0.679, 0.8995, 0.6396], ["Si", 0.4437, 0.1069, 0.8568], ["O", 0.602, 0.7935, 0.6549], ["O", 0.3364, 0.8498, 0.5493], ["O", 0.3154, 0.1464, 0.8449], ["O", 0.652, 0.6699, 0.9668], ["O", 0.5692, 0.6459, 0.4473], ["O", 0.6276, 0.952, 0.6011], ["Al", 0.8431, 0.8508, 0.502], ["O", 0.8083, 0.7359, 0.911], ["O", 0.3948, 0.6412, 0.7751], ["O", 0.3419, 0.3793, 0.5911], ["Al", 0.7345, 0.0013, 0.5697], ["N", 0.8007, 0.4415, 0.5898], ["O", 0.3688, 0.3895, 0.98], ["O", 0.4258, 0.3455, 0.4413], ["Si", 0.3612, 0.4575, 0.5543], ["O", 0.3762, 0.377, 0.8374], ["O", 0.8809, 0.6675, 0.605], ["N", 0.4325, 0.6922, 0.6965], ["O", 0.5014, 0.0554, 0.8179], ["O", 0.6758, 0.9844, 0.6778], ["Si", 0.9068, 0.9987, 0.9517], ["O", 0.7564, 0.3513, 0.6601], ["O", 0.2546, 0.0469, 0.9474], ["O", 0.6388, 0.097, 0.4524], ["Si", 0.8742, 0.8164, 0.5942], ["Si", 0.7527, 0.2892, 0.6997], ["O", 0.5306, 0.1478, 0.6915], ["O", 0.884, 0.9776, 0.7426], ["Si", 0.2933, 0.8232, 0.5936], ["O", 0.2502, 0.5377, 0.5476], ["O", 0.233, 0.8219, 0.9151], ["O", 0.7578, 0.3415, 0.8862], ["N", 0.349, 0.2601, 0.6546], ["Si", 0.1015, 0.7248, 0.7678], ["O", 0.0449, 0.5259, 0.8355], ["Si", 0.0786, 0.3133, 0.6079], ["O", 0.754, 0.1327, 0.8676], ["O", 0.9938, 0.3315, 0.4529], ["Si", 0.6646, 0.7681, 0.7865], ["Si", 0.9039, 0.108, 0.7371], ["O", 0.839, 0.1164, 0.9578], ["Si", 0.8803, 0.3374, 0.4825], ["O", 0.0128, 0.7828, 0.9361]]}, "structure_after_r2scan": {"lattice_angstrom": [[11.81, 0.0, 0.0], [0.0, 11.81, 0.0], [0.0, 0.0, 34.733]], "sites_fractional": [["In", 0.9939, 0.9994, 0.4242], ["In", 0.2682, 0.2507, 0.4077], ["In", 0.9965, 0.4992, 0.4264], ["In", 0.2594, 0.6747, 0.4355], ["In", 0.4925, 0.989, 0.4427], ["In", 0.7163, 0.2243, 0.4203], ["In", 0.4868, 0.4986, 0.4212], ["In", 0.7125, 0.7464, 0.4226], ["P", 0.1234, 0.3867, 0.3774], ["P", 0.391, 0.1003, 0.3835], ["P", 0.1297, 0.8571, 0.3909], ["P", 0.3746, 0.6267, 0.377], ["P", 0.6245, 0.3769, 0.3819], ["P", 0.8659, 0.1195, 0.3806], ["P", 0.6117, 0.8872, 0.382], ["P", 0.8664, 0.6264, 0.3853], ["In", 0.9969, 0.2477, 0.3405], ["In", 0.2425, 0.9886, 0.3435], ["In", 0.001, 0.7514, 0.3431], ["In", 0.2502, 0.503, 0.3365], ["In", 0.4992, 0.2448, 0.3406], ["In", 0.7458, 0.9947, 0.3386], ["In", 0.5037, 0.7566, 0.3386], ["In", 0.7532, 0.5, 0.3399], ["P", 0.125, 0.125, 0.2975], ["P", 0.375, 0.375, 0.2975], ["P", 0.125, 0.625, 0.2975], ["P", 0.375, 0.875, 0.2975], ["P", 0.625, 0.125, 0.2975], ["P", 0.875, 0.375, 0.2975], ["P", 0.625, 0.625, 0.2975], ["P", 0.875, 0.875, 0.2975], ["In", 0.0, 0.0, 0.255], ["In", 0.25, 0.25, 0.255], ["In", 0.0, 0.5, 0.255], ["In", 0.25, 0.75, 0.255], ["In", 0.5, 0.0, 0.255], ["In", 0.75, 0.25, 0.255], ["In", 0.5, 0.5, 0.255], ["In", 0.75, 0.75, 0.255], ["P", 0.125, 0.375, 0.2125], ["P", 0.375, 0.125, 0.2125], ["P", 0.125, 0.875, 0.2125], ["P", 0.375, 0.625, 0.2125], ["P", 0.625, 0.375, 0.2125], ["P", 0.875, 0.125, 0.2125], ["P", 0.625, 0.875, 0.2125], ["P", 0.875, 0.625, 0.2125], ["In", 0.0, 0.25, 0.17], ["In", 0.25, 0.0, 0.17], ["In", 0.0, 0.75, 0.17], ["In", 0.25, 0.5, 0.17], ["In", 0.5, 0.25, 0.17], ["In", 0.75, 0.0, 0.17], ["In", 0.5, 0.75, 0.17], ["In", 0.75, 0.5, 0.17], ["P", 0.125, 0.125, 0.1275], ["P", 0.375, 0.375, 0.1275], ["P", 0.125, 0.625, 0.1275], ["P", 0.375, 0.875, 0.1275], ["P", 0.625, 0.125, 0.1275], ["P", 0.875, 0.375, 0.1275], ["P", 0.625, 0.625, 0.1275], ["P", 0.875, 0.875, 0.1275], ["In", 0.0101, 0.9943, 0.0864], ["In", 0.2426, 0.2562, 0.083], ["In", 0.9948, 0.5051, 0.083], ["In", 0.2478, 0.7523, 0.0861], ["In", 0.501, 0.9985, 0.0854], ["In", 0.751, 0.2516, 0.087], ["In", 0.4938, 0.5079, 0.0878], ["In", 0.7507, 0.744, 0.083], ["P", 0.1236, 0.3915, 0.0377], ["P", 0.377, 0.1294, 0.0426], ["P", 0.1345, 0.879, 0.0404], ["P", 0.3857, 0.6415, 0.0459], ["P", 0.6276, 0.3875, 0.0491], ["P", 0.8912, 0.1332, 0.0486], ["P", 0.6104, 0.8578, 0.0424], ["P", 0.8661, 0.6146, 0.0341], ["In", 0.9906, 0.2616, 0.9993], ["In", 0.3055, 0.9653, 0.003], ["In", 0.9977, 0.758, 0.0019], ["In", 0.2636, 0.5289, 0.0013], ["In", 0.5005, 0.271, 0.0071], ["In", 0.7483, 0.9988, 0.0218], ["In", 0.4919, 0.7338, 0.9865], ["In", 0.7209, 0.4763, 0.9907], ["O", 0.0004, 0.8264, 0.6002], ["Si", 0.6603, 0.5567, 0.8494], ["Si", 0.3211, 0.4465, 0.8692], ["Al", 0.0172, 0.8995, 0.8292], ["O", 0.5464, 0.7063, 0.5243], ["O", 0.7807, 0.5106, 0.929], ["O", 0.6293, 0.8659, 0.8075], ["Si", 0.465, 0.7886, 0.668], ["O", 0.5719, 0.9896, 0.7472], ["O", 0.0273, 0.5866, 0.7664], ["Si", 0.0187, 0.2193, 0.5386], ["Si", 0.5759, 0.5855, 0.5443], ["N", 0.9426, 0.2526, 0.6242], ["Si", 0.0967, 0.2316, 0.4618], ["N", 0.1214, 0.2638, 0.5673], ["O", 0.2097, 0.6922, 0.5911], ["O", 0.4592, 0.5325, 0.5607], ["O", 0.9823, 0.7934, 0.8613], ["O", 0.6623, 0.6102, 0.5798], ["O", 0.8013, 0.8354, 0.6337], ["Al", 0.3381, 0.9188, 0.9231], ["Al", 0.349, 0.6223, 0.655], ["O", 0.02, 0.359, 0.7798], ["O", 0.0457, 0.6552, 0.6584], ["O", 0.0209, 0.0415, 0.6232], ["O", 0.8219, 0.9771, 0.4754], ["O", 0.1393, 0.7337, 0.7235], ["O", 0.4533, 0.9133, 0.6885], ["Si", 0.0098, 0.2288, 0.7947], ["O", 0.94, 0.1216, 0.5578], ["Si", 0.9787, 0.5757, 0.628], ["O", 0.9315, 0.4676, 0.6511], ["Si", 0.5269, 0.7352, 0.4797], ["Si", 0.4379, 0.2295, 0.6857], ["O", 0.965, 0.4296, 0.8969], ["Si", 0.1481, 0.7115, 0.9295], ["O", 0.8766, 0.9267, 0.9107], ["Si", 0.5081, 0.334, 0.834], ["Si", 0.0798, 0.4905, 0.8798], ["Si", 0.8524, 0.3693, 0.6285], ["O", 0.6569, 0.154, 0.0], ["Si", 0.4822, 0.6311, 0.7388], ["O", 0.5476, 0.5084, 0.741], ["O", 0.1097, 0.2164, 0.9592], ["Si", 0.6032, 0.9934, 0.7921], ["O", 0.7922, 0.5172, 0.8548], ["Si", 0.8952, 0.825, 0.7507], ["O", 0.9773, 0.8198, 0.4856], ["O", 0.2048, 0.9108, 0.6064], ["O", 0.789, 0.7678, 0.77], ["O", 0.1946, 0.8067, 0.4884], ["O", 0.9013, 0.9874, 0.8244], ["O", 0.3154, 0.4857, 0.6536], ["O", 0.8411, 0.459, 0.4691], ["O", 0.7947, 0.066, 0.6076], ["N", 0.2124, 0.3088, 0.4636], ["O", 0.5807, 0.4469, 0.845], ["O", 0.6247, 0.6227, 0.8887], ["Si", 0.9173, 0.1179, 0.6039], ["O", 0.4038, 0.441, 0.9056], ["Si", 0.5563, 0.9958, 0.7014], ["N", 0.8211, 0.1604, 0.7094], ["Si", 0.7368, 0.0865, 0.4869], ["O", 0.1994, 0.7013, 0.7976], ["O", 0.1163, 0.1992, 0.8208], ["O", 0.1621, 0.6591, 0.9728], ["O", 0.7172, 0.0718, 0.7947], ["O", 0.8141, 0.3103, 0.9747], ["N", 0.3716, 0.7602, 0.6312], ["O", 0.3869, 0.748, 0.4775], ["O", 0.092, 0.6361, 0.4565], ["Si", 0.7886, 0.5534, 0.5764], ["Si", 0.3259, 0.3882, 0.4723], ["O", 0.06, 0.1587, 0.4988], ["Si", 0.1793, 0.1015, 0.8468], ["N", 0.4132, 0.8775, 0.9667], ["O", 0.5761, 0.7264, 0.7505], ["O", 0.1407, 0.9778, 0.8315], ["O", 0.5746, 0.4141, 0.9582], ["O", 0.0399, 0.0115, 0.9511], ["Si", 0.5514, 0.3743, 0.7467], ["Si", 0.0489, 0.7575, 0.6886], ["Si", 0.3201, 0.8506, 0.5031], ["O", 0.1556, 0.347, 0.6406], ["O", 0.1071, 0.1389, 0.4273], ["Si", 0.8284, 0.4379, 0.8912], ["O", 0.3255, 0.5238, 0.461], ["O", 0.6549, 0.6413, 0.8135], ["O", 0.6519, 0.1945, 0.9295], ["O", 0.062, 0.5357, 0.5938], ["O", 0.1165, 0.607, 0.9003], ["Si", 0.4472, 0.459, 0.9499], ["Si", 0.8164, 0.0916, 0.8269], ["O", 0.6417, 0.5153, 0.5112], ["O", 0.1329, 0.1187, 0.8903], ["N", 0.8112, 0.8554, 0.5545], ["O", 0.7773, 0.7154, 0.4777], ["O", 0.4559, 0.3203, 0.7191], ["Si", 0.0769, 0.7322, 0.4912], ["O", 0.1921, 0.4107, 0.8809], ["O", 0.8486, 0.5884, 0.5369], ["Si", 0.294, 0.3618, 0.6345], ["Si", 0.739, 0.1963, 0.9655], ["Si", 0.6719, 0.2135, 0.8843], ["Si", 0.0773, 0.9174, 0.6233], ["O", 0.4118, 0.5879, 0.9603], ["O", 0.6756, 0.3306, 0.7323], ["O", 0.009, 0.8113, 0.7808], ["O", 0.4241, 0.9974, 0.8893], ["N", 0.5393, 0.2159, 0.8617], ["O", 0.5343, 0.3191, 0.7884], ["O", 0.3631, 0.9654, 0.4843], ["Al", 0.7724, 0.5709, 0.4954], ["O", 0.5837, 0.8531, 0.468], ["O", 0.9387, 0.3264, 0.5247], ["O", 0.876, 0.9014, 0.9872], ["O", 0.0739, 0.6658, 0.5316], ["Si", 0.1363, 0.1013, 0.9367], ["O", 0.8867, 0.2069, 0.8145], ["Si", 0.7142, 0.6364, 0.9239], ["Si", 0.0754, 0.4794, 0.7915], ["O", 0.6907, 0.0624, 0.5293], ["O", 0.3185, 0.5691, 0.8463], ["O", 0.0802, 0.8753, 0.6685], ["Si", 0.2865, 0.5923, 0.8016], ["Si", 0.1459, 0.6021, 0.5642], ["O", 0.2127, 0.4836, 0.7857], ["O", 0.0087, 0.1418, 0.7572], ["O", 0.3774, 0.3736, 0.5153], ["Si", 0.9214, 0.7997, 0.9022], ["N", 0.7898, 0.2201, 0.4758], ["O", 0.9285, 0.7618, 0.7116], ["Si", 0.6721, 0.8806, 0.6399], ["Si", 0.4423, 0.0907, 0.8561], ["O", 0.5958, 0.7744, 0.655], ["O", 0.3312, 0.8348, 0.5497], ["O", 0.314, 0.129, 0.8436], ["O", 0.6566, 0.6561, 0.9651], ["O", 0.5685, 0.6432, 0.4469], ["O", 0.6198, 0.9328, 0.6016], ["Al", 0.8382, 0.8423, 0.5023], ["O", 0.814, 0.7187, 0.9092], ["O", 0.3922, 0.619, 0.7745], ["O", 0.3354, 0.372, 0.5905], ["Al", 0.7249, 0.9855, 0.5703], ["N", 0.7969, 0.424, 0.5908], ["O", 0.3703, 0.382, 0.9801], ["O", 0.4175, 0.3426, 0.4395], ["Si", 0.3533, 0.4478, 0.5531], ["O", 0.3742, 0.36, 0.8378], ["O", 0.873, 0.6492, 0.6057], ["N", 0.4278, 0.6727, 0.6964], ["O", 0.4993, 0.0382, 0.8173], ["O", 0.6696, 0.9656, 0.6779], ["Si", 0.9073, 0.9846, 0.9516], ["O", 0.7547, 0.336, 0.6617], ["O", 0.2545, 0.0344, 0.9459], ["O", 0.6325, 0.0924, 0.4535], ["Si", 0.8664, 0.7989, 0.5941], ["Si", 0.7531, 0.2732, 0.7011], ["O", 0.5235, 0.1277, 0.6923], ["O", 0.8864, 0.958, 0.7412], ["Si", 0.2879, 0.8055, 0.5939], ["O", 0.2383, 0.5207, 0.5452], ["O", 0.2342, 0.8058, 0.9137], ["O", 0.7593, 0.3225, 0.8837], ["N", 0.3517, 0.2445, 0.652], ["Si", 0.0981, 0.7049, 0.7668], ["O", 0.0466, 0.5118, 0.8354], ["Si", 0.0755, 0.2904, 0.6094], ["O", 0.7509, 0.1121, 0.867], ["O", 0.987, 0.32, 0.452], ["Si", 0.6605, 0.7498, 0.7858], ["Si", 0.9011, 0.0893, 0.7363], ["O", 0.8339, 0.0991, 0.9564], ["Si", 0.8774, 0.3287, 0.4833], ["O", 0.0165, 0.7681, 0.9361]]}, "definitions": "The barrier for holes is the channel's valence edge less the insulator's, and that for electrons is the insulator's conduction edge less the channel's. By our own rule, the glass's valence edge passes over one filled level for every 20 anions, which in oxides usually puts it 0.2 to 0.7 eV under the highest, and with nitrogen can put it further. Its conduction edge passes over up to as many empty levels that are spread over fewer than ten atoms.", "run_times": ["r²SCAN and HSE06 on the channel's crystal in our DFT code (8 atoms): 28 s on 16 vCPUs (AMD EPYC).", "melt, quench and vibrations of the glass with PET-MAD, 6 runs (117 atoms): 2,857 to 3,039 s each on 4 vCPUs (AMD EPYC).", "r²SCAN relaxation of the glass in our DFT code, 6 runs (117 atoms): 100 to 266 s each on 16 vCPUs (AMD EPYC, Intel Xeon).", "levels of the glass in our DFT code, once with HSE06 and twice with dielectric-dependent PBE0, 6 runs (117 atoms): 205 to 927 s each on 16 vCPUs (AMD EPYC, Intel Xeon).", "melt and quench of the insulator on the channel with PET-MAD, 10 runs (265 atoms): 880 to 2,311 s each on 16 vCPUs (AMD EPYC, Intel Xeon).", "r²SCAN relaxation of the stack in our DFT code, 10 runs (265 atoms): 203 to 427 s each on 16 vCPUs (AMD EPYC, Intel Xeon)."]}